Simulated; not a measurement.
{"subject": "Diffusion of one Co adatom on Cu(100) with Pb in a quarter of its top layer", "series": ["Adatoms on Cu(100) with Pb in a quarter of its top layer, in which the adatom changes", "Co adatoms on Cu(100), with a solute in a quarter of its top layer, in which the solute changes"], "substrate": "The cell has Cu₇₆Pb₄ and one adatom, in 10.07 × 10.07 Å at 90°, and is 22.6 Å high. It was cut from the fcc crystal (a = 3.561 Å in r²SCAN+rVV10), with close-packed rows along x, and its lowest 32 atoms are held. The added element's arrangement is a chosen model, p(2×2), and wasn't compared with others, such as mixed, clustered or misfitted ones. The clean slab was relaxed in each semilocal method, also from one random shake, which found nothing lower by over 0.02 eV. No other reconstruction was tried, whatever the real face does.", "method": {"r²SCAN+rVV10": "Plane-wave PAW in the DFT code, with a cutoff of 510 eV (the middle of a smooth one), 3 × 3 k-points centred on Γ, Gaussian smearing of 0.15 eV extrapolated to zero, and a dipole correction. Spin is collinear, with a free moment. Each site and saddle is converged to 0.03 eV/Å on DFT's own forces, and each saddle's DFT curvature along its path is negative or nearly zero, unless a doubt says otherwise. Forces had an SCF tolerance of 1e-6 eV an atom, which is looser than the default. Each energy had the default, and the program's search for lower electronic states.", "PBEsol": "Converged in the same way at its own lattice constant (+0.1%), with a cutoff of 420 eV. Its points began at r²SCAN+rVV10's, and it had no search of its own for other sites or paths.", "RPBE": "Converged in the same way at its own lattice constant (+3.2%), with a cutoff of 420 eV. Its points began at r²SCAN+rVV10's, and it had no search of its own for other sites or paths.", "search": "The learned potential PET-OMat-S v1.0.0, corrected to this case's 31 r²SCAN+rVV10 points, proposed the structures. From 10 unlike places it found 2 sites and traced 2 paths between sites, and 5 exchanges with one surface atom, of which DFT followed the lowest if it came within about 0.6 eV of the hops. Every energy here is DFT's, but which sites a saddle joins, and the stability of each point in other directions, rest on that corrected potential.", "left_out": "The energies have no zero-point or thermal part, and no spin–orbit coupling. The cell is neutral, and the surface has no defects but those named."}, "known_errors": ["No measurement on a strained, capped, alloyed or partly covered metal was compared. Against 87 measured barriers on flat faces, mostly of metals, r²SCAN+rVV10's median error is 26% (0.08 eV), more often too high than too low, which misses our mark of 20%. Between cases that share an adatom or a substrate and differ by over 0.1 eV, it has the right order in 169 of 186 pairs, with a mean error of 47% of the mean difference. The measurements have errors too, and those of different laboratories sometimes differ severalfold. On the 67 that all three have, the median errors are 25% in r²SCAN+rVV10, 26% in PBEsol and 19% in RPBE.", "Against 26 measured adsorption energies of metal atoms, nearly all on metals, r²SCAN+rVV10's median error is 26% (0.53 eV; always guessing the measured median gives 15%), and it binds too strongly in 21. That misses our mark of 10%.", "A harder search from other starts, begun on another potential, was made for 24 random cases of this sort. It changed none of 31 barriers by over 0.03 eV, and 2 more had a value in only one of the searches. Rearranged structures are only met by chance, and it met one over 0.1 eV below the usual search's lowest in 1 of those cases. In one its lowest site was 1.6 eV (20%) higher.", "In 15 random cases on flat metals, two more layers with a finer k-mesh and more vacuum changed barriers by a mean of 0.01 eV (2% of their mean size) and at most 0.03 eV, and adsorption energies by a mean of 0.04 eV (1% or less of their mean size) and at most 0.14 eV. In 1 case the larger cell gave no barrier. In one more the two cells' lowest sites were unlike structures, 2.8 eV apart.", "In 11 random cases on flat metals, a wider cell changed barriers by a mean of 0.01 eV (3% of their mean size) and at most 0.07 eV, and adsorption energies by a mean of 0.04 eV (1% of their mean size) and at most 0.11 eV. In one more the two cells' lowest sites were unlike structures, 1.1 eV apart."], "meanings": "An adsorption energy is from the clean slab and the free atom, and is negative where the atom binds. A barrier for hopping is the highest saddle on the lowest route that was found from the adatom's lowest site to a copy of it, less that site's energy. A structure counts as rearranged, and not as a site, if an atom of the slab has left its place, or if the adatom lies over 2 Å below where it would touch the slab from above (by covalent radii). In an exchange the adatom takes a surface atom's place, and that atom becomes the adatom. Its barrier also counts from the lowest site.", "doubts": ["Some of these results are doubtful; see the notes after them."], "energies_eV": {"barrier for hopping, in the easiest direction": {"r²SCAN+rVV10": 0.541, "PBEsol": 0.588, "RPBE": 0.498}, "barrier for exchange with a surface atom": {"r²SCAN+rVV10": 0.297, "PBEsol": 0.266, "RPBE": 0.217}, "adsorption energy": {"r²SCAN+rVV10": -3.058, "PBEsol": -3.406, "RPBE": -2.338}, "energy after an exchange, from the adatom's lowest site": {"r²SCAN+rVV10": -0.993}, "adsorption energy in the rearranged structure": {"r²SCAN+rVV10": -4.028}}, "agreement_between_methods": ["The barrier for hopping spans 0.090 eV among these 3 methods, or 17% of their mean size.", "The adsorption energy spans 1.068 eV among these 3 methods, or 36% of their mean size.", "Of the easiest hop and exchange, exchange is lower in r²SCAN+rVV10, PBEsol and RPBE.", "They agree on the sign of each energy that more than one of them gives."], "rates_per_second": {"about": "At 25, 100, 250 and 400 °C, for crossing one copy of that saddle from the site that its barrier counts from, by transition-state theory with no tunnelling or recrossing. Every method takes r²SCAN+rVV10's prefactors, which treat the adatom alone, on a held slab, as a quantum harmonic oscillator. The prefactors haven't been checked against measurements, and an error of 0.1 eV in a barrier changes a rate 49-fold at 25 °C and 5.6-fold at 400 °C.", "hopping, in the easiest direction": {"prefactor": "3.8e12, 3.8e12, 3.8e12, 3.8e12 (from vibrations of 3.2, 4.5 and 5.4 THz at the site, and 3.7 and 5.6 THz across the saddle)", "r²SCAN+rVV10": "2.8e3, 1.9e5, 2.3e7, 3.4e8", "PBEsol": "4.4e2, 4.4e4, 8.2e6, 1.5e8", "RPBE": "1.5e4, 7.2e5, 6.1e7, 7.1e8", "fastest_over_slowest": "33, 16, 7.4, 4.7"}, "exchange with a surface atom": {"prefactor": "3.8e12, 3.8e12, 3.8e12, 3.8e12 (assumed to be that for hopping in the easiest direction, so these rates may be tenfold off or more)", "r²SCAN+rVV10": "3.7e7, 3.7e8, 5.2e9, 2.3e10", "PBEsol": "1.2e8, 9.8e8, 1.0e10, 3.9e10", "RPBE": "8.3e8, 4.5e9, 3.1e10, 9.0e10", "fastest_over_slowest": "23, 12, 5.9, 4"}}, "routes_in_r²SCAN+rVV10": {"barrier for hopping, in the easiest direction": "Routes of this height span the whole plane. On the corrected potential one of them has 2 moves, of 3.0 and 2.0 Å, and advances by (0.0, 5.0) Å.", "barrier for exchange with a surface atom": "On the corrected potential the Pb atom that is pushed out ends 3.9 Å from where the adatom was."}, "sites_and_saddles_in_r²SCAN+rVV10": {"lowest site": {"place": "0.4 Å from a fourfold hollow", "nearest_neighbours_A": "1 Cu at 2.33, 2 Cu at 2.43, 1 Pb at 2.63", "height_over_the_clean_slab's_outermost_atom_A": 0.82, "most_displaced_atom_of_the_slab": "Pb, by 0.43 Å", "adatom's_Bader_charge_e": 0.14, "adatom's_Hirshfeld_moment_muB": 2.05, "cell's_moment_muB": 2.08, "change_in_the_work_function_eV": -0.17, "atoms_around_the_adatom_A": "Co 0.00 0.00 0.00; Cu 1.07 1.07 -1.78; Cu 0.87 -1.51 -1.69; Cu -1.51 0.87 -1.69; Pb -1.81 -1.80 -0.64; Cu -0.28 -0.28 -3.48; Pb 3.37 -1.52 -0.76; Pb -1.52 3.38 -0.77; Cu 0.98 3.55 -1.74; Cu 3.55 0.98 -1.74; Cu 2.25 -0.28 -3.46; Cu -0.28 2.25 -3.46"}, "saddle of the hop": {"energy_over_the_lowest_site_eV": 0.541, "place": "the site atop an atom", "nearest_neighbours_A": "1 Cu at 2.27, 1 Pb at 2.73, 1 Pb at 2.80", "height_over_the_clean_slab's_outermost_atom_A": 1.19, "most_displaced_atom_of_the_slab": "Pb, by 0.20 Å", "adatom's_Bader_charge_e": 0.15, "adatom's_Hirshfeld_moment_muB": 2.11, "cell's_moment_muB": 2.14, "change_in_the_work_function_eV": -0.2, "adatom's_rough_share_of_the_motion_along_the_path": 0.96, "atoms_around_the_adatom_A": "Co 0.00 0.00 0.00; Cu 0.08 0.00 -2.27; Pb -2.52 0.00 -1.03; Pb 2.60 0.00 -1.02; Cu 0.13 -2.47 -2.04; Cu 0.13 2.48 -2.04; Cu -2.38 -2.48 -2.09; Cu -2.38 2.48 -2.09; Cu 2.66 -2.48 -2.09; Cu 2.66 2.48 -2.09"}, "saddle of the exchange": {"energy_over_the_lowest_site_eV": 0.297, "nearest_neighbours_A": "2 Cu at 2.32, 1 Cu at 2.49, 1 Pb at 2.62", "height_over_the_clean_slab's_outermost_atom_A": 0.38, "most_displaced_atom_of_the_slab": "Pb, by 1.47 Å, with its neighbours 2 Cu at 2.61, 1 Co at 2.62, 1 Cu at 2.83 Å", "adatom's_Bader_charge_e": 0.12, "adatom's_Hirshfeld_moment_muB": 2.01, "cell's_moment_muB": 1.93, "change_in_the_work_function_eV": -0.05, "adatom's_rough_share_of_the_motion_along_the_path": 0.56, "atoms_around_the_adatom_A": "Co 0.00 0.00 0.00; Cu 1.07 -1.58 -1.32; Cu -1.58 1.07 -1.32; Cu -1.53 -1.53 -1.25; Pb 1.82 1.83 0.44; Cu -0.25 -0.25 -2.96; Cu 2.24 -0.30 -3.02; Cu -0.31 2.25 -3.02; Cu 3.51 0.88 -1.32; Cu 0.88 3.51 -1.32; Cu 3.53 -1.59 -1.27; Cu -1.59 3.53 -1.27; Cu -0.28 -2.80 -3.01; Cu -2.81 -0.28 -3.01; Pb 0.94 -4.06 -0.30; Pb -4.06 0.94 -0.30"}, "end of the exchange": {"energy_over_the_lowest_site_eV": -0.993, "nearest_neighbours_A": "2 Cu at 2.44, 2 Cu at 2.49, 1 Cu at 2.51, 1 Cu at 2.52, 2 Cu at 2.54, 1 Pb at 2.67", "height_over_the_clean_slab's_outermost_atom_A": -0.87, "most_displaced_atom_of_the_slab": "Pb, by 2.08 Å, with its neighbours 1 Co at 2.67, 2 Cu at 2.71, 1 Cu at 2.75 Å", "place": "in the place of the atom that it pushed out", "adatom's_Bader_charge_e": 0.1, "adatom's_Hirshfeld_moment_muB": 1.84, "cell's_moment_muB": 1.82, "change_in_the_work_function_eV": 0.0, "atoms_around_the_adatom_A": "Co 0.00 0.00 0.00; Cu -2.44 0.03 -0.01; Cu 0.03 -2.44 -0.02; Cu 2.49 -0.04 -0.01; Cu -0.04 2.49 -0.01; Cu -1.25 -1.25 -1.78; Cu 1.26 1.26 -1.78; Cu -1.27 1.28 -1.79; Cu 1.29 -1.27 -1.79; Pb 1.23 1.23 2.03; Cu -2.49 -2.49 -0.02; Cu 0.01 0.01 -3.55; Cu -2.52 2.53 -0.01; Cu 2.54 -2.52 -0.01; Cu 2.54 2.54 -0.01"}, "rearranged structure": {"energy_over_the_lowest_site_eV": -0.97, "nearest_neighbours_A": "1 Cu at 2.43, 2 Cu at 2.47, 1 Cu at 2.49, 1 Cu at 2.50, 2 Cu at 2.53, 1 Pb at 2.74", "height_over_the_clean_slab's_outermost_atom_A": -0.87, "most_displaced_atom_of_the_slab": "Cu, by 2.56 Å, with its neighbours 1 Cu at 2.44, 1 Cu at 2.48, 1 Cu at 2.49, 1 Cu at 2.50, 1 Cu at 2.51, 2 Cu at 2.52, 1 Pb at 2.69, 1 Pb at 2.72 Å", "adatom's_Bader_charge_e": 0.15, "adatom's_Hirshfeld_moment_muB": 1.92, "cell's_moment_muB": 1.95, "change_in_the_work_function_eV": -0.02, "atoms_around_the_adatom_A": "Co 0.00 0.00 0.00; Cu -0.04 2.43 -0.04; Cu -2.46 -0.06 -0.02; Cu 2.47 -0.07 -0.01; Cu 1.26 1.19 -1.79; Cu -1.27 1.19 -1.80; Cu 1.24 -1.34 -1.75; Cu -1.25 -1.34 -1.75; Pb -0.03 -2.60 0.86; Cu 2.54 2.41 -0.03; Cu -2.52 2.45 -0.03; Cu 0.00 -0.08 -3.55; Cu 2.56 -2.57 -0.02; Cu -2.59 -2.58 -0.02"}}, "clean_surface": {"work_function_eV": {"r²SCAN+rVV10": 4.18, "PBEsol": 4.13, "RPBE": 3.84}}, "free_atom": {"moment_muB": {"r²SCAN+rVV10": 3.0, "PBEsol": 3.0, "RPBE": 3.0}}, "notes_on_the_results": {"doubts": ["The search met a structure in which the atom has gone beneath the surface, or displaced or reacted with its atoms, and which is 0.97 eV lower in r²SCAN+rVV10. So any barriers are those of a metastable adatom, and the barrier to that structure, which wasn't calculated, may be lower."]}, "run_times": ["r²SCAN+rVV10 relaxation of a bulk metal in the DFT code (1 atoms): 8 s on 8 vCPUs (AMD EPYC).", "r²SCAN+rVV10 relaxation of a clean slab (80 atoms): 405 s on 16 vCPUs (AMD EPYC).", "search for sites and paths on the learned potential PET-OMat-S v1.0.0 (81 atoms): 464 s on 8 vCPUs (AMD EPYC).", "r²SCAN+rVV10 single points that steer the search in the DFT code, 11 runs (81 atoms): 16 to 42 s each on one H100.", "search for sites and paths on the learned potential PET-OMat-S v1.0.0, corrected to the DFT points so far, 5 runs (81 atoms): 295 to 341 s each on 8 vCPUs (AMD EPYC, Intel Xeon).", "r²SCAN+rVV10 points that settle a minimum, and its search for lower states, in the DFT code, 3 runs (81 atoms): 42 to 59 s each on one H100.", "r²SCAN+rVV10 points that settle a saddle, and its search for lower states, in the DFT code, 2 runs (81 atoms): 66 to 97 s each on one H100.", "r²SCAN+rVV10 single point of a clean slab, with the search for lower states, in the DFT code (80 atoms): 29 s on one H100.", "r²SCAN+rVV10 states of a free atom in the DFT code (1 atoms): 152 s on 8 vCPUs (AMD EPYC).", "r²SCAN+rVV10 single points for the adatom's vibrations in the DFT code, 2 runs (81 atoms): 54 to 87 s each on one H100.", "PBEsol relaxation of a bulk metal in the DFT code (1 atoms): 7 s on 8 vCPUs (AMD EPYC).", "PBEsol relaxation of a clean slab, 2 runs (80 atoms): 34 to 288 s each on 16 vCPUs (AMD EPYC, Intel Xeon).", "PBEsol single point of a clean slab, with the search for lower states, in the DFT code (80 atoms): 256 s on 16 vCPUs (Intel Xeon).", "PBEsol states of a free atom in the DFT code (1 atoms): 26 s on 8 vCPUs (AMD EPYC).", "PBEsol points that settle a minimum, and its search for lower states, in the DFT code (81 atoms): 44 s on one H100.", "PBEsol points that settle a saddle, and its search for lower states, in the DFT code, 2 runs (81 atoms): 48 to 61 s each on one H100.", "RPBE relaxation of a bulk metal in the DFT code (1 atoms): 6 s on 8 vCPUs (AMD EPYC).", "RPBE relaxation of a clean slab, 2 runs (80 atoms): 40 to 261 s each on 16 vCPUs (AMD EPYC, Intel Xeon).", "RPBE single point of a clean slab, with the search for lower states, in the DFT code (80 atoms): 318 s on 16 vCPUs (AMD EPYC).", "RPBE states of a free atom in the DFT code (1 atoms): 30 s on 8 vCPUs (AMD EPYC).", "RPBE points that settle a minimum, and its search for lower states, in the DFT code (81 atoms): 35 s on one H100.", "RPBE points that settle a saddle, and its search for lower states, in the DFT code, 2 runs (81 atoms): 64 to 117 s each on one H100."]}